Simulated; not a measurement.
{"material": "amorphous Sc₀.₈Zn₀.₂O₁.₄ on GaN", "family": "amorphous insulators on GaN and silicon carbide", "design": {"channel": "GaN", "host": "Sc", "guest": "Zn", "share": 0.2, "nitrogen": 0}, "what": "one cell of amorphous Sc₀.₈Zn₀.₂O₁.₄", "formula": "Sc36Zn9O63", "method": "Quenched from the melt with the learned potential PET-MAD, which also gave the vibrations, and relaxed with its cell in r²SCAN (our DFT code). The gap with vibrations is from one snapshot, so its difference from the gap at rest is noisy. A gap is at Γ. It passes over one filled level for every 20 anions, and up to as many empty ones that are spread over fewer than ten atoms. Our DFT code is version 0.2.0, and VASP is version 6.6.1, in our patched build r10. PET-MAD gives forces in two ways, as the gradient of its energy and by a quicker direct prediction, which needn't agree with it. This cell was quenched with the gradient, and the glasses in the method's own check against measurements with the direct forces. The optical permittivity is from r²SCAN in VASP.", "check_against_measurements": {"summary": "Barriers for holes were compared with 18 photoemission values from three groups, mostly of simple oxides on GaN. A change of insulator within one group's values was 0.63 eV off, against 1.03 eV for predicting no change, but among the metal oxides alone it was hardly better than predicting no change. Barriers for electrons failed the same check (1.6 eV off, no better than no change), and oxynitrides, the interface's own dipole and the other properties are unchecked.", "properties": {"barrier for holes": {"bar": "missed, with an error in a change of 0.63 eV, where 0.5 was allowed and predicting no change gives 1.03", "least_change_taken_as_resolved": "0.65 eV"}}, "failed": {"barrier for electrons": "an error in a change of 1.63 eV, against a bar of 0.50 and 1.60 for predicting no change"}}, "known_limit": "Against 12 measured cases on GaN and SiC, ten of this method's conduction edges were within about 0.8 eV, as often high as low. MgO's was about 3 eV too low, and that of an oxide of Al and Ti 1.5 eV too high. So a change in the barrier for electrons between insulators was no better than predicting none.", "caveats": ["By our own rule, a cell is partly crystallised if its cations' strongest Bragg peak is over half a perfect crystal's. Glassy ones have 0.15 to 0.4 of it, and some lie between.", "The hybrid's gaps of these glasses can miss those of real films by about 2 eV either way. Silica's is 9.9 eV against a measured 8.9 (Afanas'ev and Stesmans, 2000), and MgO's barriers on GaN are 2.3 eV for holes and 0.1 for electrons, against a measured 1.2 and 2.8 (Supardan and colleagues, 2019)."], "quench_ps": 14.4, "partly_crystallised": false, "density_g_cm3": 4.105, "optical_permittivity_zz": 4.28, "gap_ev": {"r2scan": 3.959, "hse06": 5.119, "dielectric_dependent_pbe0": 5.707, "dielectric_dependent_pbe0_with_vibrations": 5.546}, "cations": {"Sc": {"anions_around": 5.917, "median_bond_angstrom": 2.106}, "Zn": {"anions_around": 4.444, "median_bond_angstrom": 2.016}}, "largest_force_left_ev_angstrom": 0.03, "structure_from_learned_potential": {"lattice_angstrom": [[10.915, 0.0, 0.0], [0.0, 10.915, 0.0], [0.0, 0.0, 10.915]], "sites_fractional": [["Sc", 0.7761, 0.8531, 0.6932], ["O", 0.1966, 0.7586, 0.9576], ["O", 0.7333, 0.5036, 0.7454], ["Sc", 0.3755, 0.959, 0.3522], ["Sc", 0.9972, 0.1026, 0.001], ["Sc", 0.2521, 0.1958, 0.1167], ["O", 0.5188, 0.411, 0.9333], ["Sc", 0.7146, 0.3805, 0.3372], ["Sc", 0.3441, 0.7708, 0.0724], ["O", 0.2728, 0.8555, 0.226], ["Sc", 0.2675, 0.6397, 0.8149], ["O", 0.7288, 0.9716, 0.0976], ["Zn", 0.862, 0.6368, 0.4477], ["Sc", 0.9262, 0.3851, 0.0059], ["Sc", 0.2433, 0.4508, 0.2993], ["Sc", 0.1721, 0.3224, 0.8351], ["Sc", 0.6378, 0.8783, 0.4371], ["Zn", 0.0669, 0.682, 0.0623], ["Sc", 0.9226, 0.5687, 0.7974], ["O", 0.8412, 0.2133, 0.9973], ["O", 0.7509, 0.4839, 0.4869], ["O", 0.4253, 0.016, 0.7608], ["O", 0.5273, 0.414, 0.3758], ["Sc", 0.7904, 0.5875, 0.124], ["O", 0.5443, 0.703, 0.4523], ["O", 0.9558, 0.8325, 0.0577], ["Sc", 0.6523, 0.6084, 0.5954], ["O", 0.8689, 0.7515, 0.8227], ["O", 0.8908, 0.4235, 0.2012], ["O", 0.434, 0.6581, 0.9216], ["O", 0.9607, 0.8981, 0.651], ["O", 0.6538, 0.2105, 0.7634], ["O", 0.4948, 0.5212, 0.6173], ["O", 0.2506, 0.4777, 0.9076], ["Sc", 0.625, 0.5702, 0.8846], ["O", 0.1775, 0.0346, 0.0451], ["O", 0.9522, 0.0697, 0.1813], ["O", 0.0142, 0.0963, 0.5119], ["O", 0.432, 0.9142, 0.9963], ["Sc", 0.5098, 0.5848, 0.3102], ["O", 0.0881, 0.3737, 0.363], ["Zn", 0.0207, 0.916, 0.4901], ["O", 0.3995, 0.1041, 0.2156], ["Zn", 0.6564, 0.3143, 0.0541], ["Sc", 0.7316, 0.1034, 0.8929], ["Zn", 0.9996, 0.5282, 0.2951], ["O", 0.3182, 0.5822, 0.3974], ["Zn", 0.0049, 0.3535, 0.6404], ["O", 0.746, 0.4508, 0.9915], ["Sc", 0.1732, 0.2017, 0.4634], ["O", 0.3469, 0.3575, 0.1692], ["O", 0.7108, 0.9982, 0.5944], ["Sc", 0.008, 0.0783, 0.7057], ["O", 0.6893, 0.6953, 0.0089], ["O", 0.1025, 0.1521, 0.8457], ["Sc", 0.4857, 0.2478, 0.8531], ["O", 0.8788, 0.2274, 0.6498], ["O", 0.1716, 0.9535, 0.7467], ["O", 0.6216, 0.7224, 0.7437], ["O", 0.6577, 0.5234, 0.2257], ["O", 0.173, 0.2967, 0.6404], ["O", 0.7643, 0.7557, 0.5357], ["Sc", 0.7336, 0.3421, 0.644], ["O", 0.0018, 0.3946, 0.8344], ["O", 0.2822, 0.8141, 0.4782], ["O", 0.4886, 0.969, 0.5106], ["O", 0.3171, 0.2161, 0.9311], ["O", 0.6584, 0.2291, 0.5116], ["Sc", 0.5568, 0.111, 0.6204], ["Sc", 0.7878, 0.8416, 0.9696], ["Sc", 0.0407, 0.8306, 0.8257], ["Sc", 0.366, 0.3939, 0.5817], ["O", 0.0489, 0.8711, 0.3279], ["O", 0.6711, 0.9304, 0.8466], ["Sc", 0.9966, 0.2551, 0.2476], ["Sc", 0.8195, 0.1187, 0.489], ["O", 0.0867, 0.6708, 0.7598], ["Sc", 0.5405, 0.0103, 0.1167], ["O", 0.9476, 0.5143, 0.6215], ["Sc", 0.3165, 0.9384, 0.6209], ["O", 0.9478, 0.5726, 0.9961], ["O", 0.1595, 0.1574, 0.2769], ["O", 0.2637, 0.5466, 0.6437], ["Sc", 0.2693, 0.0391, 0.8826], ["Zn", 0.132, 0.9865, 0.2163], ["O", 0.4354, 0.2581, 0.6753], ["Sc", 0.3845, 0.669, 0.5543], ["O", 0.8436, 0.2326, 0.3471], ["O", 0.4019, 0.6162, 0.1616], ["Zn", 0.1033, 0.5917, 0.5903], ["O", 0.2717, 0.0558, 0.4849], ["O", 0.3196, 0.3124, 0.4188], ["O", 0.8513, 0.698, 0.2672], ["O", 0.6333, 0.2388, 0.2173], ["Sc", 0.3849, 0.4896, 0.0267], ["O", 0.1435, 0.596, 0.2052], ["O", 0.0439, 0.6448, 0.4341], ["O", 0.3656, 0.7745, 0.7108], ["Sc", 0.5022, 0.8377, 0.8294], ["Sc", 0.4611, 0.2681, 0.296], ["Sc", 0.8877, 0.878, 0.2302], ["O", 0.5781, 0.1537, 0.9886], ["O", 0.0781, 0.2778, 0.0711], ["O", 0.7847, 0.9766, 0.3595], ["Zn", 0.7707, 0.1102, 0.2196], ["O", 0.9076, 0.006, 0.8614], ["O", 0.538, 0.9072, 0.2754], ["Sc", 0.1864, 0.7295, 0.3418]]}, "structure_after_r2scan": {"lattice_angstrom": [[11.078, 0.145, 0.105], [0.145, 10.755, 0.11], [0.105, 0.11, 10.92]], "sites_fractional": [["Sc", 0.776, 0.8551, 0.6927], ["O", 0.1951, 0.7613, 0.9531], ["O", 0.7412, 0.5041, 0.7513], ["Sc", 0.3762, 0.9586, 0.3508], ["Sc", 0.9953, 0.0968, 0.0033], ["Sc", 0.2446, 0.1977, 0.1119], ["O", 0.5199, 0.4127, 0.9361], ["Sc", 0.7001, 0.3706, 0.3562], ["Sc", 0.3387, 0.7731, 0.0692], ["O", 0.2773, 0.8575, 0.2268], ["Sc", 0.2686, 0.6394, 0.8135], ["O", 0.7267, 0.9799, 0.0896], ["Zn", 0.8804, 0.6269, 0.469], ["Sc", 0.927, 0.3842, 0.0049], ["Sc", 0.2371, 0.4515, 0.3019], ["Sc", 0.1728, 0.3217, 0.8237], ["Sc", 0.6375, 0.8793, 0.4359], ["Zn", 0.0656, 0.6816, 0.0576], ["Sc", 0.9258, 0.5739, 0.7977], ["O", 0.8386, 0.2139, 0.9992], ["O", 0.752, 0.4738, 0.4984], ["O", 0.4249, 0.013, 0.757], ["O", 0.5149, 0.4097, 0.3874], ["Sc", 0.7884, 0.5811, 0.1315], ["O", 0.5473, 0.7034, 0.4544], ["O", 0.9541, 0.8345, 0.0597], ["Sc", 0.6587, 0.611, 0.5974], ["O", 0.872, 0.7557, 0.8222], ["O", 0.9, 0.4239, 0.1932], ["O", 0.4313, 0.6606, 0.9213], ["O", 0.9594, 0.9085, 0.6506], ["O", 0.6459, 0.2067, 0.7651], ["O", 0.5071, 0.5214, 0.6226], ["O", 0.2527, 0.4746, 0.9055], ["Sc", 0.6294, 0.5699, 0.8901], ["O", 0.1784, 0.031, 0.0468], ["O", 0.9519, 0.0667, 0.1853], ["O", 0.0077, 0.1, 0.5016], ["O", 0.4299, 0.9161, 0.9945], ["Sc", 0.5067, 0.5882, 0.3109], ["O", 0.0818, 0.3773, 0.3623], ["Zn", 0.0222, 0.9176, 0.4901], ["O", 0.3967, 0.1043, 0.2125], ["Zn", 0.6563, 0.3109, 0.0571], ["Sc", 0.732, 0.1029, 0.8978], ["Zn", 0.9977, 0.5407, 0.286], ["O", 0.3243, 0.5777, 0.3996], ["Zn", 0.9874, 0.3581, 0.639], ["O", 0.7436, 0.4517, 0.9995], ["Sc", 0.1668, 0.2034, 0.4611], ["O", 0.339, 0.3595, 0.1663], ["O", 0.705, 0.9967, 0.5897], ["Sc", 0.017, 0.0932, 0.7022], ["O", 0.6897, 0.6959, 0.0141], ["O", 0.1028, 0.1527, 0.8526], ["Sc", 0.4822, 0.2522, 0.8532], ["O", 0.8708, 0.2262, 0.653], ["O", 0.1722, 0.9581, 0.7424], ["O", 0.6259, 0.7241, 0.7456], ["O", 0.6594, 0.5208, 0.242], ["O", 0.1401, 0.2675, 0.6414], ["O", 0.7697, 0.7541, 0.5356], ["Sc", 0.7249, 0.3406, 0.6514], ["O", 0.004, 0.3976, 0.8302], ["O", 0.2911, 0.8133, 0.476], ["O", 0.487, 0.9755, 0.5073], ["O", 0.3149, 0.2131, 0.9263], ["O", 0.6566, 0.2332, 0.5136], ["Sc", 0.5533, 0.109, 0.6223], ["Sc", 0.7893, 0.8402, 0.972], ["Sc", 0.04, 0.8365, 0.8174], ["Sc", 0.3963, 0.3977, 0.5564], ["O", 0.0536, 0.8694, 0.3299], ["O", 0.6733, 0.9313, 0.8465], ["Sc", 0.9915, 0.2568, 0.2495], ["Sc", 0.8178, 0.1167, 0.4895], ["O", 0.0914, 0.6719, 0.7559], ["Sc", 0.5378, 0.0092, 0.1135], ["O", 0.9524, 0.5278, 0.6168], ["Sc", 0.3175, 0.9402, 0.6185], ["O", 0.9454, 0.5756, 0.9929], ["O", 0.1572, 0.1602, 0.2743], ["O", 0.2736, 0.5342, 0.6428], ["Sc", 0.2672, 0.0366, 0.883], ["Zn", 0.1338, 0.9887, 0.22], ["O", 0.4311, 0.2602, 0.6719], ["Sc", 0.3896, 0.6685, 0.5563], ["O", 0.835, 0.2309, 0.3437], ["O", 0.4054, 0.6184, 0.161], ["Zn", 0.1163, 0.5856, 0.591], ["O", 0.2662, 0.0533, 0.4805], ["O", 0.3136, 0.3093, 0.414], ["O", 0.8676, 0.685, 0.2714], ["O", 0.6258, 0.2385, 0.2215], ["Sc", 0.3825, 0.4924, 0.0255], ["O", 0.1492, 0.6012, 0.2016], ["O", 0.0589, 0.6453, 0.4365], ["O", 0.369, 0.7726, 0.7089], ["Sc", 0.5028, 0.8386, 0.8288], ["Sc", 0.4519, 0.2664, 0.287], ["Sc", 0.897, 0.8736, 0.2357], ["O", 0.5741, 0.1571, 0.99], ["O", 0.0724, 0.2737, 0.0705], ["O", 0.7841, 0.9721, 0.3567], ["Zn", 0.7688, 0.1079, 0.217], ["O", 0.9109, 0.0095, 0.8619], ["O", 0.541, 0.9069, 0.2749], ["Sc", 0.1948, 0.7291, 0.3437]]}, "run_times": ["r²SCAN and HSE06 on the channel's crystal in our DFT code (4 atoms): 11 s on 16 vCPUs (Intel Xeon).", "melt and quench of the insulator on the channel with PET-MAD, 10 runs (297 atoms): 1,403 to 1,915 s each on 16 vCPUs (AMD EPYC).", "r²SCAN relaxation of the stack in our DFT code, 10 runs (387 atoms): 379 to 889 s each on 16 vCPUs (Intel Xeon).", "melt, quench and vibrations of the glass with PET-MAD, on its energy's gradient, 6 runs (108 atoms): 2,308 to 2,573 s each on 4 vCPUs (Intel Xeon).", "r²SCAN relaxation of the glass in our DFT code, 6 runs (108 atoms): 99 to 615 s each on 16 vCPUs (AMD EPYC, Intel Xeon).", "levels of the glass in our DFT code, once with HSE06 and twice with dielectric-dependent PBE0, 6 runs (108 atoms): 264 to 741 s each on 16 vCPUs (AMD EPYC, Intel Xeon)."]}